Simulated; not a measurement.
{"formula": "CaCuGa4", "space_group": "Cmcm", "property": "Bader charges", "method": {"name": "r²SCAN, with Bader's analysis of the density", "program": "our DFT code", "known_error": "In our tests on over 100 crystals, our DFT code's and VASP's mean charges of an element differed by 0.01 e in the median, and by about 0.3 e at most, in perchlorates, where our DFT code's match a calculation with all the electrons."}, "notes": ["Sites are numbered by element in the order of the structure's list, and are given only where an element's atoms differ by 0.05 e or more.", "A Bader charge is not an oxidation state: in a salt it's usually smaller, and in an alloy it also counts how the atoms share the space.", "Our own script averages the atoms' charges, and gives any maximum of the density on a bond between two like atoms of a non-metal or metalloid to those atoms.", "Electrons between the atoms, as in an electride, count as an atom's unless the density has a maximum there."], "values": {"mean_charges_e": {"Ca": 1.34, "Cu": -0.55, "Ga": -0.2}, "charges_of_unlike_sites_e": {"Ga1": -0.3, "Ga2": -0.18, "Ga3": -0.15}, "mean_basin_volumes_Å3": {"Ca": 13.4, "Cu": 15.5, "Ga": 19.4}}, "structure": {"cell": {"a": 4.115, "b": 15.353, "c": 6.738}, "sites": [["Ca", "4c", 0, 0.3779, 0.25], ["Cu", "4c", 0, 0.7252, 0.25], ["Ga", "4a", 0, 0, 0], ["Ga", "4c", 0, 0.5676, 0.25], ["Ga", "8f", 0, 0.1819, 0.0538]], "relaxed_in": "r²SCAN", "starting_structure": "a calculated one from the Alexandria database"}, "ground_state": {"method": "r²SCAN", "program": "our DFT code", "energy_above_hull_meV_per_atom": 46, "magnetic_order": "none"}, "run_times": {"this_property": ["Our DFT code, r²SCAN single point with Bader charges (12 atoms, 480 k-points): 17 s on 16 vCPUs (AMD EPYC)."]}}